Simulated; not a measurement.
{"formula": "Ta3W", "space_group": "Fm-3m", "property": "dilute substitutional solute", "of": {"solute": "Zr"}, "method": {"name": "r²SCAN supercell, relaxed in a fixed cell and corrected for its strain", "program": "dft", "known_error": "In pure non-magnetic metals, plain r²SCAN missed 22 measured heats of solution by 0.13 eV on average and up to 0.5, 32 changes of volume by 0.6 Å³ and up to 3.8, with transition metals' the worst, and 18 bindings with a vacancy by 0.07 eV and up to 0.2, and all three heats at saturation were 0.3 to 0.7 eV too high; no compound was checked."}, "notes": ["One atom of Zr took the place of one of W or Ta in a supercell of 64 atoms that repeats every 11.3 Å, and the atoms were relaxed in the fixed cell. Each of three unlike sites was calculated.", "No site between the atoms was calculated. Each relaxation kept its starting symmetry, so a lower form with less would have been missed. Zero-point motion and the entropy of vibrations are left out.", "Only the kinds of vacancy beside the solute were calculated, and the host's commonest may be another.", "An element's sites are numbered in the order in which the structure lists them.", "The values leave out spin–orbit coupling."], "caution": "The crystal's structure or ground state is in some doubt; see the notes after the results.", "values": {"replaces": "W", "heat_of_solution_from_its_element_eV": 0.6, "chemical_potential_of_the_replaced_atom_for_that_heat_from_its_element_eV": -0.21, "heat_of_solution_at_saturation_eV": 0.6, "change_of_volume_Å3_per_solute_atom": 6.6, "strongest_binding_with_a_neighbouring_vacancy_that_is_not_rare_at_that_chemical_potential_eV": -0.19, "that_vacancy_is_of": "Ta"}, "structure": {"cell": {"a": 6.526}, "sites": [["Ta", "4a", 0, 0, 0], ["Ta", "8c", 0.25, 0.25, 0.25], ["W", "4b", 0.5, 0.5, 0.5]], "relaxed_in": "r²SCAN", "starting_structure": "an ordered model of a disordered alloy, made by putting other elements into a structure from the Materials Project or the Crystallography Open Database and relaxing it with the learned potential PET-OMat"}, "ground_state": {"method": "r²SCAN", "program": "dft", "energy_above_hull_meV_per_atom": 24, "magnetic_order": "none"}, "notes_on_the_results": {"notes": ["Its heat of solution on W is 0.60 eV, counted from ω-Zr (space group P6/mmm, lower in r²SCAN than its usual form). That is for the growth of the host that favours the solute most, with a chemical potential, counted from the element at 0 K, of −0.21 eV for W, in equilibrium with solid Ta₄W from Alexandria. It would be 0.61 eV on Ta1 and 0.76 eV on Ta2, in the growth that favours each. None of the compounds of Zr that were calculated would form first in that growth, so the heat at saturation is the same. The higher that is, the less dissolves. The host lies 22 meV per atom above its competing phases, which set the chemical potentials. Its own atoms' are on average that much higher, and one element's may be several times that, which would shift the heats.", "Relaxing moves the nearest atoms: 14 Ta by 0.04 Å outwards on average. By the cell's stress and the host's bulk modulus, each atom of Zr would swell the crystal by 6.6 Å³, or 38% of a mean atom's volume. For the fixed cell's strain, 0.02 eV has been taken off its energy there. The Zr has next to no moment.", "Its binding energy with a vacancy of Ta1 at 3.26 Å is −0.19 eV, so they repel. There the Zr, which is on W, moves 0.08 Å away from the empty site. With other neighbours it is 0.57 eV for Ta2 at 2.83 Å. Each is counted from the solute and the vacancy in cells of their own, with every cell corrected for its strain. A lone vacancy takes 2.78 eV on Ta1 and 3.75 eV on Ta2, in the growth for which the heat of solution is given. A kind that takes over 0.3 eV more than the cheapest is rare, and its binding doesn't count.", "The remaining notes are on the crystal's structure and ground state.", "The crystal lies 24 meV per atom above another structure of this formula, one from Alexandria in space group Immm."]}, "run_times": {"this_property": ["Choice of a supercell: 2 s on 16 vCPUs (Intel Xeon).", "r²SCAN single point, 3 runs (4 atoms, 2,000 k-points): 4 to 6 s each on 4 vCPUs (AMD EPYC), summing to 15 s.", "r²SCAN single point, 16 runs: from 31 s to 2.3 min (both of those: 63 atoms, 5×5×5 k-mesh) on 16 vCPUs (AMD EPYC), summing to 20 min.", "r²SCAN relaxation in a fixed cell, 14 runs (3×3×3 k-mesh): from 19 s (64 atoms, 3 steps) to 1.7 min (63 atoms, 8 steps) on 16 vCPUs (AMD EPYC), summing to 11 min.", "Together these used 8.4 vCPU-hours.", "Its runs, timed or not, include those on the perfect crystal, but not any shared ones behind its elements' energies and its competing phases."]}}